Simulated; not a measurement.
{"formula": "Mg2TeSe", "space_group": "I-42d", "property": "surface energy and band edges", "of": {"face": "(1 0 1)", "terminations": ["half a plane of Te, with Mg at 0.69 Å beneath it as cut", "half a plane of Te, with Mg at 0.84 Å beneath it as cut"]}, "method": {"name": "r²SCAN+rVV10 on a slab, with HSE06 for the band edges that are marked so", "program": "dft", "known_error": "In our tests on ten faces, ionisation energies were on average 0.4 eV off in HSE06 and 0.8 in r²SCAN, and up to 1.1 and 1.7 too low (MgO), and seven faces' affinities 0.3 and 0.4 eV off on average, and up to 0.9 and 1.2; the surface energy is untested."}, "notes": ["The band edges are the crystal's own, and leave out the face's states in the gap, which either side may hold.", "The cut leaves half of one plane on each side, and a face that ends in a whole plane can have very different values.", "The cut breaks 7.0 Mg–Te (2.78 Å) and 2.3 Mg–Se (2.58 Å) bonds per nm², for the two new faces together.", "The slab's two sides differ, so its energy and stress are their means, and any pair of numbers is in the order of the terminations.", "The slab is bare and stoichiometric. A learned potential (PET-OMat) chose its cut and starting positions, from which r²SCAN+rVV10 relaxed it, with its middle held. A reconstruction may have been missed.", "The remaining notes are on the crystal's structure and ground state.", "The gap in r²SCAN+rVV10 is typically 20 to 30% too narrow, by our tests.", "With spin–orbit coupling a gap in r²SCAN+rVV10 is usually too narrow, so it needn't be nearer the real one than the gap without."], "caution": "Some of these results are doubtful; see the notes after them.", "values": {"mean_surface_energy_J_per_m2": 0.63, "ionisation_energy_eV": [6.38, 6.87], "electron_affinity_eV": [3.38, 3.87], "ionisation_energy_hse06_eV": [6.63, 7.12], "electron_affinity_hse06_eV": [3.36, 3.85], "filled_surface_states_above_valence_top_eV": 0.4, "mean_tensile_surface_stress_averaged_over_directions_N_per_m": 0.2, "outer_atoms_move_out_from_slab_middle_A": [{"Te": -0.01}, {"Te": 0.16}]}, "structure": {"cell": {"a": 6.189, "c": 12.314}, "sites": [["Mg", "8d", 0.2773, 0.25, 0.125], ["Te", "4a", 0, 0, 0], ["Se", "4b", 0, 0, 0.5]], "relaxed_in": "r²SCAN+rVV10", "starting_structure": "a calculated one from the Alexandria database", "slab": {"atoms": 64, "thickness_A": 22.1, "surface_cell": {"a": 7.55, "b": 11.56, "gamma": 102.4}}}, "ground_state": {"method": "r²SCAN+rVV10", "program": "dft", "energy_above_hull_meV_per_atom": 22, "magnetic_order": "none"}, "notes_on_the_results": {"notes": ["Relaxing forms new Mg–Se bonds of 2.69 Å in place of severed ones.", "It moves Mg atoms by up to 2.7 Å, so the values are of a face that has rearranged, and may no longer end as it was cut.", "The values leave out spin–orbit coupling, which takes the crystal's gap from 3.00 to 2.83 eV, and can move both band edges.", "The remaining notes are on the crystal's structure and ground state.", "An estimate puts this formula's other structure higher. It rests on a stored DFT result in the DFT code's r²SCAN, shifted by a fit to the scale of the DFT code's r²SCAN+rVV10. Only the shift depends on a structure that a learned potential relaxed."]}, "run_times": {"this_property": ["The learned potential PET-OMat, first guess at the structure, which DFT may not use (8 atoms): 8 s on 4 vCPUs (AMD EPYC).", "The learned potential PET-OMat, screening and relaxations of candidate slabs, 3 runs (at most 128 atoms): from 41 s (1 face) to 4.9 min (13 faces) on 16 vCPUs (Intel Xeon), summing to 6.8 min.", "r²SCAN+rVV10 relaxation in a fixed cell, 6 runs (cell with vacuum): from 27 s (24 atoms, 9 k-points, 5 steps) to 2.3 min (64 atoms, 6 k-points, 5 steps) on 16 vCPUs (Intel Xeon), summing to 6.1 min.", "r²SCAN+rVV10 single point, 6 runs: from 13 s (8 atoms, 4×4×4 k-mesh) to 55 s (24 atoms, 9 k-points, cell with vacuum) on 4 vCPUs, summing to 2.7 min.", "r²SCAN+rVV10 single point, 7 runs (cell with vacuum): from 20 s (48 atoms, 4 k-points) to 77 s (64 atoms, 6 k-points) on 16 vCPUs (Intel Xeon), summing to 5.1 min.", "r²SCAN+rVV10 single point with band energies, 3 runs (cell with vacuum): from 65 s (40 atoms, 9 k-points, bands at 20 k-points) to 3.2 min (64 atoms, 6 k-points, bands at 17 k-points) on 16 vCPUs (Intel Xeon), summing to 5.9 min.", "r²SCAN+rVV10 single point with band energies, 2 runs (8 atoms, bands at 1 k-point): 9 s (32 k-points) and 12 s (75 k-points) on 4 vCPUs (Intel Xeon).", "HSE06 single point with band energies (8 atoms, 75 k-points, bands at 2 k-points): 34 s on 16 vCPUs (Intel Xeon).", "HSE06 single point, 3 runs (4 k-points, cell with vacuum): from 41 s (24 atoms) to 3.6 min (48 atoms) on 16 vCPUs (Intel Xeon), summing to 5.0 min.", "Together these used 8.1 vCPU-hours.", "These runs were for 3 cuts of its faces together."]}}